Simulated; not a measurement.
{"formula": "SrCa2CrF8", "space_group": "Pmmm", "property": "lattice thermal conductivity", "of": {"temperature_K": 300}, "method": {"name": "harmonic phonons by finite displacements in r²SCAN+U", "program": "Our DFT code for the forces and phonopy 4.13 for the interpolation, with our own scripts for the force constants and sums", "known_error": "In our tests of r²SCAN, 11 of 136 crystals with a measured structure had an imaginary mode, and in 7 crystals whose lowest mode was at 20i to 73i cm⁻¹, VASP's lay within 9 cm⁻¹ of it."}, "notes": ["The remaining notes are on the crystal's structure and ground state.", "In our tests on five chlorides and bromides, the gap in r²SCAN with a U was up to 1.5 eV too narrow. We have tested no fluoride, whose gap may be several eV too narrow.", "r²SCAN+U can choose the wrong magnetic order, or give one to a crystal that really has none."], "caution": "Some of these results are doubtful; see the notes after them.", "values": {"conductivity_W_per_m_K": null}, "structure": {"cell": {"a": 4.042, "b": 5.463, "c": 7.432}, "sites": [["Sr", "1a", 0, 0, 0], ["Ca", "2t", 0.5, 0.5, 0.2647], ["Cr", "1c", 0, 0, 0.5], ["F", "2o", 0.5, 0.2603, 0], ["F", "2p", 0.5, 0.2459, 0.5], ["F", "4u", 0, 0.2484, 0.2781]], "relaxed_in": "r²SCAN+U (U = 1 eV on Cr)", "starting_structure": "a calculated one from the Alexandria database"}, "ground_state": {"method": "r²SCAN+U", "program": "our DFT code", "energy_above_hull_meV_per_atom": 79, "magnetic_order": "antiferromagnetic"}, "notes_on_the_results": {"notes": ["No conductivity was calculated, since the Boltzmann equation needs every phonon to be real.", "There are imaginary modes at 7 of the 8 wavevectors that were calculated. The lowest calculated mode is 217i cm⁻¹ at Γ. It has 100% of its kinetic energy on F. F moves furthest. So the crystal would distort at 0 K, unless zero-point motion prevents it. Heat can make such a structure stable, which harmonic phonons can't show."]}, "run_times": {"this_property": ["Our DFT code, r²SCAN+U single point, 59 runs (spin-polarised): from 19 s (24 atoms, 96 k-points) to 1.7 min (48 atoms, 48 k-points) on 16 vCPUs, summing to 53 min.", "Our DFT code, PBEsol+U single point, 4 runs (24 atoms, spin-polarised): from 16 s to 24 s (both of those: 16 k-points, light settings) on 4 vCPUs (Intel Xeon), summing to 77 s.", "Our DFT code, PBEsol+U single point (24 atoms, 128 k-points, spin-polarised): 13 s on 16 vCPUs (AMD EPYC).", "Our DFT code, PBEsol+U search for the lowest filling of the orbitals, 2 runs (24 atoms, 9 k-points, spin-polarised, light settings): 9 to 25 s each on 4 vCPUs (Intel Xeon).", "Our DFT code, PBEsol+U relaxation (24 atoms, 45 k-points, spin-polarised, 6 steps): 12 s on 16 vCPUs (AMD EPYC).", "Our DFT code, PBEsol+U single point with band energies, 2 runs (24 atoms, 128 k-points, spin-polarised): 16 s (bands at 29 k-points) and 24 s (bands at 64 k-points) on 16 vCPUs (AMD EPYC).", "Our DFT code, PBEsol+U DFPT permittivity and Born charges with their ground state (24 atoms, 48 k-points, further k-points of its own for the field's response, spin-polarised): 17 s on 16 vCPUs (AMD EPYC).", "phonopy, phonon spectrum and thermal properties from given force constants (12 atoms): 3 s on 4 vCPUs (AMD EPYC).", "phonopy, phonon density of states from given force constants (12 atoms): 2 s on 4 vCPUs (AMD EPYC).", "Together these used 15 vCPU-hours."]}}